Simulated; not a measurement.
{"formula": "La3Mg2Zn", "space_group": "Cmmm", "property": "relaxed structure and formation energy", "method": {"name": "r²SCAN", "program": "dft", "known_error": "On alloys and other crystals with few anions or none in our tests, it missed measured formation enthalpies by 0.05 eV per atom and volumes by 1.5% on average. Its competing phases and elements may have used any of our builds. Put on one zero, their energies agreed within 0.13 meV per atom in nine of ten, but about one magnetic run in fifty ended in another state."}, "notes": ["A learned potential took the relaxation's first steps, and DFT finished it. No distortion of lower symmetry was looked for, except any that an order of spins or orbitals brings, so the crystal may be unstable against one.", "The hull is built from a list of measured and predicted phases of these elements, in the same method. Most of those were relaxed by a learned potential and then loosely by DFT, which in a few left the potential's cell as it was.", "The states at the Fermi level are averaged over about 0.1 eV.", "A label such as La1 counts that element's sites, in the structure's order.", "The formation energy is relative to double hcp La, hcp Mg and hcp Zn."], "values": {"formation_energy_eV_per_atom": -0.185, "energy_above_hull_meV_per_atom": 11, "cohesive_energy_eV_per_atom": 2.97, "band_gap_eV": 0.0, "states_at_fermi_level_per_eV_per_atom": 1.04, "unenhanced_sommerfeld_coefficient_mJ_per_K2_per_mol_of_atoms": 2.45, "density_g_per_cm3": 4.96, "volume_Å3_per_atom": 29.6, "magnetic_order": "none", "dimensions_of_bonding": 3, "is_polar": false, "nearest_neighbours_Å": {"La–Zn": 3.22, "La–Mg": 3.39}, "neighbours": {"La1": "4 Zn at 3.37 Å, 4 Mg at 3.52 Å and 6 La (4 at 3.77 and 2 at 3.87 Å)", "La2": "2 Zn at 3.22 Å, 6 Mg (4 at 3.39 and 2 at 3.40 Å) and 4 La (2 at 3.77 and 2 at 3.87 Å)", "Mg": "8 La (4 at 3.39, 2 at 3.40 and 2 at 3.52 Å) and 2 Mg at 3.67 Å", "Zn": "8 La (4 at 3.22 and 4 at 3.37 Å)"}, "shortest_distances_of_other_pairs_Å": {"Zn–Zn": 3.87}, "lowest_mixture_of_other_formulas": [{"formula": "LaMg2", "space_group": "Fd-3m", "share_of_atoms": 0.5, "formation_energy_eV_per_atom": -0.15, "structure_is_from": "the Materials Project"}, {"formula": "La2Zn", "space_group": "I4/mmm", "share_of_atoms": 0.5, "formation_energy_eV_per_atom": -0.242, "structure_is_by_analogy": true}], "energy_above_that_mixture_meV_per_atom": 11}, "structure": {"cell": {"a": 5.518, "b": 16.62, "c": 3.874}, "sites": [["La", "2a", 0, 0, 0], ["La", "4i", 0, 0.3454, 0], ["Mg", "4j", 0, 0.177, 0.5], ["Zn", "2c", 0.5, 0, 0.5]], "relaxed_in": "r²SCAN", "before_relaxation": {"source": "a calculated one from the Alexandria database", "space_group": "Cmmm", "cell": {"a": 5.503, "b": 16.55, "c": 3.885}, "sites": [["La", "2a", 0, 0, 0], ["La", "4i", 0, 0.3435, 0], ["Mg", "4j", 0, 0.1751, 0.5], ["Zn", "2c", 0.5, 0, 0.5]]}}, "notes_on_the_results": {"notes": ["Another structure of this formula, one from Alexandria in space group P4/mmm, lies 7 meV per atom below the crystal. That structure has a formation energy of −0.192 eV per atom and 29.7 Å³ per atom, and is listed with 6 atoms in its primitive cell. On its own mesh of k-points, that structure's gap is zero in r²SCAN.", "No lower state came from starting with parallel or opposed spins."]}, "run_times": {"relaxation_and_ground_state": ["The learned potential PET-MAD, first guess at the structure, which DFT may not use (6 atoms): 11 s on 4 vCPUs (AMD EPYC).", "r²SCAN single point, 7 runs (6 atoms): from 12 s (48 k-points, spin-polarised) to 54 s (240 k-points, spin-polarised, light settings) on 4 vCPUs, summing to 3.3 min.", "r²SCAN single point, 4 runs (12 atoms, spin-polarised, light settings): from 8 s (144 k-points) to 12 s (120 k-points) on 16 vCPUs (AMD EPYC), summing to 40 s.", "r²SCAN relaxation (6 atoms, 240 k-points, 5 steps): 52 s on 4 vCPUs (Intel Xeon).", "r²SCAN single point with band energies (6 atoms, 240 k-points, bands at 220 k-points): 7 s on 16 vCPUs (AMD EPYC).", "Together these used 30 vCPU-minutes."]}}